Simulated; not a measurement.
{"pair": "P–Cs", "atomic_numbers": [15, 55], "series": ["Short-range repulsion between P and another atom", "Short-range repulsion between Cs and another atom"], "about": "The energy of two neutral atoms as they're pushed together, over that of the separate atoms in the same method. It sets how an ion scatters and slows in plasma etching, sputtering and implantation. Each value is that of the lowest electronic state found with the nuclei at rest. A real collision can be too fast to stay in that state, and can eject electrons, and in a solid the neighbours change the last few eV.", "method": "All-electron calculations in PySCF, spin-unrestricted, with scalar relativity (spin-free X2C), Gaussian nuclei, density fitting and no spin–orbit coupling. The basis is Dyall's uncontracted all-electron triple-zeta one, to which we added even-tempered diffuse functions, and d and f functions in its gaps. It has no counterpoise correction. Of the functionals, r²SCAN is the main one, and only ωB97M-V has a term for dispersion.", "search": "At each distance r²SCAN searched the spins and the numbers of filled σ, π, δ and φ orbitals, in the like double-zeta basis, with real orbitals and the symmetry C2v. It moved one electron at a time, tried the neighbouring distances' configurations and orbitals, and tried opposite spins on the two atoms. The other methods ranked up to twelve of its configurations within 2 eV of its lowest, in that basis. Its own lowest few and each of theirs were then run in the triple-zeta basis, where each method gives its lowest. They all start from r²SCAN's orbitals, so they can miss a state that it puts higher or lacks, as where Hartree–Fock would part the two spins further, or slide into another of the same symmetry. No solution's stability was tested, so one may be a saddle point, and too high. For each free atom, up to eight within 2 eV were run in every method. A d-block atom was also run from every high-spin filling of its s and d orbitals, and of their hybrids. Under about 100 eV, Hartree–Fock then made a like search of its own for the pair, and gives the lower of its two results. MP2 and CCSD(T) weren't run on that search's states.", "correlated_methods": "CCSD(T) is unrestricted MP2 in the triple-zeta basis, plus the difference between CCSD(T) and MP2 in the double-zeta one, without its highest empty orbitals. For the pair it's the lowest over the configurations that are lowest in r²SCAN, ωB97M-V or MP2. A run with an amplitude over 0.6 has broken down, and isn't counted, for the pair or for an atom. CCSD(T) also needs the same Hartree–Fock determinant in both bases. So under 100 eV it isn't given where a jump in the difference between their MP2 correlation energies suggests otherwise, as at about 0.2% of points. MP2 and CCSD(T) correlate the outer 24 of the 70 electrons, and are given only at distances where a gap still lies between those and the rest. In MP2 tests of four heavy pairs that freeze shallow shells, that raised the repulsion by up to 4% at 20 to 110 eV, and by up to 16% at a few eV.", "formulas": "ZBL, Kr–C and Molière aren't calculations of this pair. They're the general screened Coulomb formulas that simulators of sputtering and implantation use, with the last two on Firsov's screening length, as in SDTrimSP's manual (Mutzke et al., report IPP 2019-02).", "numerical_checks": "A sample of 89 pairs was searched again, about twice as widely. Atoms with open d shells are the hardest to search, and there is one such atom in 39 of those pairs, and two in 14. Of the sample's 1845 distances, the second search was over 0.05 eV lower at 5 (at worst by 0.08 eV, for Mg–La at 2.2 Å, or 4% of its energy of 2.11 eV), and the first at 4 (at worst by 0.12 eV, for Br–Zr at 2 Å, or 7.1% of its energy of -1.67 eV). At 24 test geometries of 12 pairs, a much finer grid, exact integrals on the same density, and dropping fewer nearly dependent functions each moved r²SCAN's repulsion by at most 0.004 eV, and at most 0.7%.", "lab_check": "This sort of pair hasn't been checked against measurements, which we have only for pairs of noble gases. Pairs of noble gases missed our check against 26 curves of 14 pairs, which were fitted to the scattering of fast beams between 1954 and 1974, and mostly come from one review (Leonas, Sov. Phys. Usp. 15, 266 (1973)). At the middles of those curves, from 0.4 to 78 eV, r²SCAN's closest approach is off by a mean 5.4% (the mark was 5%, the signed mean is +3.7% and the worst 13%), CCSD(T)'s by 5.4% and the ZBL formula's by 9.7%. In its changes between pairs, of a mean 0.61 Å, r²SCAN is off by 21% (the mark was a third), with the right sign in 219 of the 222 over 0.1 Å.", "free_atoms_in_r²SCAN": {"P": {"spin": 3, "highest_filled_level_eV": -6.68}, "Cs": {"spin": 1, "highest_filled_level_eV": -2.32}}, "energies_eV": [{"distance_Å": 0.25, "r²SCAN": 8603.8, "LDA": 8582.3, "PBE0": 8600.6, "ωB97M-V": 8605.2, "Hartree–Fock": 8621.4, "ZBL": 8717.2, "Kr–C": 8465.6, "Molière": 8473.0}, {"distance_Å": 0.3, "r²SCAN": 5734.2, "LDA": 5716.1, "PBE0": 5732.0, "ωB97M-V": 5736.2, "Hartree–Fock": 5751.5, "ZBL": 5660.0, "Kr–C": 5525.1, "Molière": 5726.8}, {"distance_Å": 0.35, "r²SCAN": 3900.4, "LDA": 3884.5, "PBE0": 3898.4, "ωB97M-V": 3902.1, "Hartree–Fock": 3916.8, "ZBL": 3835.4, "Kr–C": 3755.1, "Molière": 4050.8}, {"distance_Å": 0.4, "r²SCAN": 2732.7, "LDA": 2718.9, "PBE0": 2731.3, "ωB97M-V": 2734.4, "Hartree–Fock": 2748.6, "ZBL": 2687.2, "Kr–C": 2632.5, "Molière": 2958.5}, {"distance_Å": 0.45, "r²SCAN": 1984.7, "LDA": 1972.3, "PBE0": 1983.8, "ωB97M-V": 1986.4, "Hartree–Fock": 2000.8, "MP2": 1994.2, "CCSD(T)": 1995.0, "ZBL": 1934.0, "Kr–C": 1891.8, "Molière": 2211.1}, {"distance_Å": 0.5, "r²SCAN": 1489.7, "LDA": 1478.4, "PBE0": 1489.1, "ωB97M-V": 1491.4, "Hartree–Fock": 1505.7, "MP2": 1499.1, "CCSD(T)": 1499.9, "ZBL": 1422.8, "Kr–C": 1387.9, "Molière": 1681.0}, {"distance_Å": 0.6, "r²SCAN": 888.4, "LDA": 879.5, "PBE0": 888.0, "ωB97M-V": 889.4, "Hartree–Fock": 900.7, "MP2": 896.4, "CCSD(T)": 896.7, "ZBL": 811.0, "Kr–C": 785.1, "Molière": 1007.1}, {"distance_Å": 0.7, "r²SCAN": 538.7, "LDA": 532.3, "PBE0": 538.6, "ωB97M-V": 539.8, "Hartree–Fock": 548.4, "MP2": 544.5, "CCSD(T)": 544.9, "ZBL": 487.0, "Kr–C": 467.7, "Molière": 623.6}, {"distance_Å": 0.8, "r²SCAN": 342.6, "LDA": 337.8, "PBE0": 342.7, "ωB97M-V": 343.6, "Hartree–Fock": 350.3, "MP2": 346.9, "CCSD(T)": 347.1, "ZBL": 304.0, "Kr–C": 289.7, "Molière": 394.9}, {"distance_Å": 0.9, "r²SCAN": 230.5, "LDA": 226.9, "PBE0": 230.7, "ωB97M-V": 231.5, "Hartree–Fock": 236.8, "MP2": 233.6, "CCSD(T)": 233.9, "ZBL": 195.6, "Kr–C": 184.8, "Molière": 254.2}, {"distance_Å": 1.0, "r²SCAN": 161.2, "LDA": 157.9, "PBE0": 161.1, "ωB97M-V": 161.5, "Hartree–Fock": 166.6, "MP2": 162.7, "CCSD(T)": 162.9, "ZBL": 128.9, "Kr–C": 120.6, "Molière": 165.7}, {"distance_Å": 1.1, "r²SCAN": 111.9, "LDA": 108.9, "PBE0": 111.7, "ωB97M-V": 112.0, "Hartree–Fock": 117.0, "MP2": 113.0, "CCSD(T)": 113.4, "ZBL": 86.77, "Kr–C": 80.01, "Molière": 109.2}, {"distance_Å": 1.2, "r²SCAN": 77.21, "LDA": 74.6, "PBE0": 77.0, "ωB97M-V": 77.24, "Hartree–Fock": 81.84, "MP2": 78.14, "CCSD(T)": 78.47, "ZBL": 59.49, "Kr–C": 53.81, "Molière": 72.5}, {"distance_Å": 1.3, "r²SCAN": 52.53, "LDA": 50.28, "PBE0": 52.34, "ωB97M-V": 52.51, "Hartree–Fock": 56.72, "MP2": 53.32, "CCSD(T)": 53.64, "ZBL": 41.46, "Kr–C": 36.57, "Molière": 48.48}, {"distance_Å": 1.4, "r²SCAN": 35.22, "LDA": 33.31, "PBE0": 35.06, "ωB97M-V": 35.18, "Hartree–Fock": 39.02, "MP2": 35.93, "CCSD(T)": 36.21, "ZBL": 29.34, "Kr–C": 25.06, "Molière": 32.62}, {"distance_Å": 1.5, "r²SCAN": 23.31, "LDA": 21.68, "PBE0": 23.19, "ωB97M-V": 23.26, "Hartree–Fock": 26.81, "MP2": 23.97, "CCSD(T)": 24.22, "ZBL": 21.06, "Kr–C": 17.29, "Molière": 22.06}, {"distance_Å": 1.6, "r²SCAN": 15.24, "LDA": 13.83, "PBE0": 15.16, "ωB97M-V": 15.2, "Hartree–Fock": 18.51, "MP2": 15.87, "CCSD(T)": 16.09, "ZBL": 15.3, "Kr–C": 11.99, "Molière": 14.98}, {"distance_Å": 1.8, "r²SCAN": 6.246, "LDA": 5.111, "PBE0": 6.209, "ωB97M-V": 6.196, "Hartree–Fock": 9.201, "MP2": 6.82, "CCSD(T)": 6.985, "ZBL": 8.369, "Kr–C": 5.851, "Molière": 6.991}, {"distance_Å": 2.0, "r²SCAN": 2.347, "LDA": 1.356, "PBE0": 2.322, "ωB97M-V": 2.246, "Hartree–Fock": 5.037, "MP2": 2.862, "CCSD(T)": 2.956, "ZBL": 4.759, "Kr–C": 2.895, "Molière": 3.303}, {"distance_Å": 2.2, "r²SCAN": 0.736, "LDA": -0.169, "PBE0": 0.699, "ωB97M-V": 0.528, "Hartree–Fock": 3.12, "MP2": 1.181, "CCSD(T)": 1.18, "ZBL": 2.793, "Kr–C": 1.447, "Molière": 1.576}, {"distance_Å": 2.4, "r²SCAN": -0.085, "LDA": -0.697, "PBE0": -0.038, "ωB97M-V": -0.198, "Hartree–Fock": 1.74, "MP2": 0.506, "CCSD(T)": 0.403, "ZBL": 1.681, "Kr–C": 0.73, "Molière": 0.758}, {"distance_Å": 2.6, "r²SCAN": -0.865, "LDA": -1.279, "PBE0": -0.817, "ωB97M-V": -0.834, "Hartree–Fock": 0.67, "MP2": -0.338, "CCSD(T)": -0.368, "ZBL": 1.032, "Kr–C": 0.371, "Molière": 0.367}], "closest_approach": {"about": "The turning point of a head-on collision with that energy in the centre-of-mass frame, by interpolating each method's energies.", "values": [{"energy_eV": 1, "distance_Å": {"r²SCAN": 2.156, "LDA": 2.033, "PBE0": 2.148, "ωB97M-V": 2.126, "Hartree–Fock": 2.526, "MP2": 2.244, "CCSD(T)": 2.237, "ZBL": 2.613, "Kr–C": 2.308, "Molière": 2.324}, "formulas'_errors_in_%_of_r²SCAN's_distance": {"ZBL": 21.2, "Kr–C": 7.1, "Molière": 7.8}, "of_the_methods_but_Hartree–Fock": {"spread_in_%_of_r²SCAN's_distance": 9.8, "against_ZBL": "all stop the atoms closer together"}}, {"energy_eV": 3, "distance_Å": {"r²SCAN": 1.951, "LDA": 1.891, "PBE0": 1.95, "ωB97M-V": 1.946, "Hartree–Fock": 2.215, "MP2": 1.989, "CCSD(T)": 1.997, "ZBL": 2.173, "Kr–C": 1.99, "Molière": 2.026}, "formulas'_errors_in_%_of_r²SCAN's_distance": {"ZBL": 11.3, "Kr–C": 2.0, "Molière": 3.8}, "of_the_methods_but_Hartree–Fock": {"spread_in_%_of_r²SCAN's_distance": 5.4, "against_ZBL": "all stop the atoms closer together"}}, {"energy_eV": 10, "distance_Å": {"r²SCAN": 1.696, "LDA": 1.668, "PBE0": 1.694, "ωB97M-V": 1.695, "Hartree–Fock": 1.775, "MP2": 1.71, "CCSD(T)": 1.714, "ZBL": 1.74, "Kr–C": 1.65, "Molière": 1.706}, "formulas'_errors_in_%_of_r²SCAN's_distance": {"ZBL": 2.6, "Kr–C": -2.7, "Molière": 0.6}, "of_the_methods_but_Hartree–Fock": {"spread_in_%_of_r²SCAN's_distance": 2.7, "against_ZBL": "all stop the atoms closer together"}}, {"energy_eV": 30, "distance_Å": {"r²SCAN": 1.439, "LDA": 1.425, "PBE0": 1.438, "ωB97M-V": 1.439, "Hartree–Fock": 1.47, "MP2": 1.445, "CCSD(T)": 1.447, "ZBL": 1.393, "Kr–C": 1.352, "Molière": 1.421}, "formulas'_errors_in_%_of_r²SCAN's_distance": {"ZBL": -3.2, "Kr–C": -6.1, "Molière": -1.2}, "of_the_methods_but_Hartree–Fock": {"spread_in_%_of_r²SCAN's_distance": 1.5, "against_ZBL": "all stop the atoms farther apart"}}, {"energy_eV": 100, "distance_Å": {"r²SCAN": 1.131, "LDA": 1.123, "PBE0": 1.13, "ωB97M-V": 1.131, "Hartree–Fock": 1.144, "MP2": 1.133, "CCSD(T)": 1.134, "ZBL": 1.064, "Kr–C": 1.045, "Molière": 1.121}, "formulas'_errors_in_%_of_r²SCAN's_distance": {"ZBL": -5.9, "Kr–C": -7.6, "Molière": -0.8}, "of_the_methods_but_Hartree–Fock": {"spread_in_%_of_r²SCAN's_distance": 1.0, "against_ZBL": "all stop the atoms farther apart"}}, {"energy_eV": 300, "distance_Å": {"r²SCAN": 0.832, "LDA": 0.829, "PBE0": 0.832, "ωB97M-V": 0.833, "Hartree–Fock": 0.838, "MP2": 0.835, "CCSD(T)": 0.836, "ZBL": 0.803, "Kr–C": 0.792, "Molière": 0.862}, "formulas'_errors_in_%_of_r²SCAN's_distance": {"ZBL": -3.5, "Kr–C": -4.8, "Molière": 3.6}, "of_the_methods_but_Hartree–Fock": {"spread_in_%_of_r²SCAN's_distance": 0.8, "against_ZBL": "all stop the atoms farther apart"}}, {"energy_eV": 1000, "distance_Å": {"r²SCAN": 0.577, "LDA": 0.575, "PBE0": 0.576, "ωB97M-V": 0.577, "Hartree–Fock": 0.579, "MP2": 0.578, "CCSD(T)": 0.578, "ZBL": 0.561, "Kr–C": 0.556, "Molière": 0.601}, "formulas'_errors_in_%_of_r²SCAN's_distance": {"ZBL": -2.6, "Kr–C": -3.5, "Molière": 4.3}, "of_the_methods_but_Hartree–Fock": {"spread_in_%_of_r²SCAN's_distance": 0.6, "against_ZBL": "all stop the atoms farther apart"}}, {"energy_eV": 3000, "distance_Å": {"r²SCAN": 0.3864, "LDA": 0.3857, "PBE0": 0.3863, "ωB97M-V": 0.3865, "Hartree–Fock": 0.3871, "ZBL": 0.3841, "Kr–C": 0.3812, "Molière": 0.3977}, "formulas'_errors_in_%_of_r²SCAN's_distance": {"ZBL": -0.6, "Kr–C": -1.4, "Molière": 2.9}, "of_the_methods_but_Hartree–Fock": {"spread_in_%_of_r²SCAN's_distance": 0.2, "against_ZBL": "all stop the atoms farther apart"}}]}, "momentum_transfer_cross_section": {"about": "The classical scattering integral of 1 − cos θ over the impact area, at that energy in the centre-of-mass frame, by our own quadrature. A calculated curve counts only where it's positive, so the pair's attraction is left out. The nuclear stopping is the energy that the moving atom loses to one at rest, integrated over the impact area, and so is that area times half its loss in a head-on collision. It's for the elements' mean masses, and leaves out electronic stopping.", "values": [{"energy_eV": 100, "area_Å²": {"r²SCAN": 4.73, "LDA": 4.67, "PBE0": 4.73, "ωB97M-V": 4.73, "MP2": 4.75, "CCSD(T)": 4.76, "ZBL": 4.19, "Kr–C": 4.03, "Molière": 4.58}, "formulas'_errors_in_%_of_r²SCAN's_area": {"ZBL": -11.4, "Kr–C": -14.8, "Molière": -3.3}, "nuclear_stopping": {"P on Cs": {"energy_in_the_laboratory_eV": 123, "eV_Å²": {"r²SCAN": 179.0, "ZBL": 158.0}}, "Cs on P": {"energy_in_the_laboratory_eV": 529, "eV_Å²": {"r²SCAN": 767.0, "ZBL": 680.0}}}}, {"energy_eV": 300, "area_Å²": {"r²SCAN": 2.75, "LDA": 2.72, "PBE0": 2.75, "ωB97M-V": 2.75, "MP2": 2.76, "CCSD(T)": 2.76, "ZBL": 2.46, "Kr–C": 2.4, "Molière": 2.81}, "formulas'_errors_in_%_of_r²SCAN's_area": {"ZBL": -10.3, "Kr–C": -12.7, "Molière": 2.4}, "nuclear_stopping": {"P on Cs": {"energy_in_the_laboratory_eV": 370, "eV_Å²": {"r²SCAN": 311.0, "ZBL": 279.0}}, "Cs on P": {"energy_in_the_laboratory_eV": 1587, "eV_Å²": {"r²SCAN": 1340.0, "ZBL": 1200.0}}}}, {"energy_eV": 1000, "area_Å²": {"r²SCAN": 1.34, "LDA": 1.33, "PBE0": 1.34, "ωB97M-V": 1.34, "MP2": 1.35, "CCSD(T)": 1.35, "ZBL": 1.26, "Kr–C": 1.23, "Molière": 1.46}, "formulas'_errors_in_%_of_r²SCAN's_area": {"ZBL": -6.2, "Kr–C": -8.1, "Molière": 8.8}, "nuclear_stopping": {"P on Cs": {"energy_in_the_laboratory_eV": 1233, "eV_Å²": {"r²SCAN": 506.0, "ZBL": 475.0}}, "Cs on P": {"energy_in_the_laboratory_eV": 5291, "eV_Å²": {"r²SCAN": 2170.0, "ZBL": 2040.0}}}}, {"energy_eV": 3000, "area_Å²": {"r²SCAN": 0.634, "LDA": 0.631, "PBE0": 0.633, "ωB97M-V": 0.634, "ZBL": 0.617, "Kr–C": 0.607, "Molière": 0.689}, "formulas'_errors_in_%_of_r²SCAN's_area": {"ZBL": -2.6, "Kr–C": -4.1, "Molière": 8.7}, "nuclear_stopping": {"P on Cs": {"energy_in_the_laboratory_eV": 3699, "eV_Å²": {"r²SCAN": 718.0, "ZBL": 700.0}}, "Cs on P": {"energy_in_the_laboratory_eV": 15873, "eV_Å²": {"r²SCAN": 3080.0, "ZBL": 3000.0}}}}]}, "electronic_states": {"about": "In r²SCAN. The screening is the energy as a share of the bare nuclei's repulsion. The spin is the excess of electrons with one spin over those with the other, or 2S. Where S² is well over S(S + 1), the determinant mixes several spin states, and its spin needn't be the true ground state's. Other methods' spins are given where their lowest configuration's differs. A dipole is positive if the second atom's end is. The next configuration's energy is over the lowest's, and is given only where one that was run lies within 1 eV. It has to differ in its numbers of σ, π, δ or φ electrons, or of doubly filled orbitals.", "values": [{"distance_Å": 0.25, "screening": 0.181, "electrons": "27 σ, 29 π, 12 δ, 2 φ", "spin": 4, "S²": 6.0, "highest_filled_level_eV": -2.61, "dipole_D": 1.42, "spin_in_other_methods": {"LDA": 2, "ωB97M-V": 2}, "next_configuration_eV": 0.33, "starts_tried": 26}, {"distance_Å": 0.3, "screening": 0.145, "electrons": "27 σ, 30 π, 12 δ, 1 φ", "spin": 4, "S²": 6.0, "highest_filled_level_eV": -3.36, "dipole_D": 0.79, "starts_tried": 22}, {"distance_Å": 0.35, "screening": 0.115, "electrons": "28 σ, 30 π, 12 δ", "spin": 2, "S²": 2.01, "highest_filled_level_eV": -2.71, "dipole_D": -4.05, "next_configuration_eV": 0.75, "starts_tried": 20}, {"distance_Å": 0.4, "screening": 0.092, "electrons": "28 σ, 30 π, 12 δ", "spin": 2, "S²": 2.01, "highest_filled_level_eV": -2.9, "dipole_D": -3.71, "starts_tried": 15}, {"distance_Å": 0.45, "screening": 0.0752, "electrons": "28 σ, 30 π, 12 δ", "spin": 2, "S²": 2.01, "highest_filled_level_eV": -3.04, "dipole_D": -3.26, "starts_tried": 20}, {"distance_Å": 0.5, "screening": 0.0627, "electrons": "28 σ, 30 π, 12 δ", "spin": 2, "S²": 2.01, "highest_filled_level_eV": -3.13, "dipole_D": -2.59, "next_configuration_eV": 0.26, "starts_tried": 22}, {"distance_Å": 0.6, "screening": 0.0449, "electrons": "30 σ, 29 π, 11 δ", "spin": 2, "S²": 2.01, "highest_filled_level_eV": -3.12, "dipole_D": 1.85, "spin_in_other_methods": {"Hartree–Fock": 4, "MP2": 4, "CCSD(T)": 4}, "next_configuration_eV": 0.32, "starts_tried": 19}, {"distance_Å": 0.7, "screening": 0.0317, "electrons": "30 σ, 30 π, 10 δ", "spin": 4, "S²": 6.01, "highest_filled_level_eV": -4.1, "dipole_D": 2.31, "next_configuration_eV": 0.89, "starts_tried": 19}, {"distance_Å": 0.8, "screening": 0.0231, "electrons": "30 σ, 30 π, 10 δ", "spin": 4, "S²": 6.02, "highest_filled_level_eV": -4.17, "dipole_D": 3.68, "starts_tried": 19}, {"distance_Å": 0.9, "screening": 0.0175, "electrons": "30 σ, 30 π, 10 δ", "spin": 4, "S²": 6.02, "highest_filled_level_eV": -4.15, "dipole_D": 4.08, "starts_tried": 17}, {"distance_Å": 1.0, "screening": 0.0136, "electrons": "30 σ, 30 π, 10 δ", "spin": 4, "S²": 6.02, "highest_filled_level_eV": -3.13, "dipole_D": 3.67, "spin_in_other_methods": {"LDA": 0, "PBE0": 0, "ωB97M-V": 0, "MP2": 0, "CCSD(T)": 0}, "next_configuration_eV": 0.13, "starts_tried": 16}, {"distance_Å": 1.1, "screening": 0.0104, "electrons": "30 σ, 32 π, 8 δ", "spin": 0, "S²": 0.0, "highest_filled_level_eV": -4.17, "dipole_D": 2.11, "starts_tried": 11}, {"distance_Å": 1.2, "screening": 0.0078, "electrons": "30 σ, 32 π, 8 δ", "spin": 0, "S²": 0.0, "highest_filled_level_eV": -4.22, "dipole_D": 2.15, "starts_tried": 11}, {"distance_Å": 1.3, "screening": 0.00575, "electrons": "30 σ, 32 π, 8 δ", "spin": 0, "S²": 0.0, "highest_filled_level_eV": -4.27, "dipole_D": 2.52, "starts_tried": 6}, {"distance_Å": 1.4, "screening": 0.00415, "electrons": "30 σ, 32 π, 8 δ", "spin": 0, "S²": 0.0, "highest_filled_level_eV": -4.31, "dipole_D": 3.05, "starts_tried": 6}, {"distance_Å": 1.5, "screening": 0.00294, "electrons": "30 σ, 32 π, 8 δ", "spin": 0, "S²": 0.0, "highest_filled_level_eV": -4.33, "dipole_D": 3.61, "starts_tried": 6}, {"distance_Å": 1.6, "screening": 0.00205, "electrons": "30 σ, 32 π, 8 δ", "spin": 0, "S²": 0.0, "highest_filled_level_eV": -4.32, "dipole_D": 4.15, "starts_tried": 6}, {"distance_Å": 1.8, "screening": 0.000946, "electrons": "30 σ, 32 π, 8 δ", "spin": 0, "S²": 0.0, "highest_filled_level_eV": -4.22, "dipole_D": 5.08, "starts_tried": 7}, {"distance_Å": 2.0, "screening": 0.000395, "electrons": "30 σ, 32 π, 8 δ", "spin": 0, "S²": 0.0, "highest_filled_level_eV": -4.05, "dipole_D": 5.86, "starts_tried": 7}, {"distance_Å": 2.2, "screening": 0.000136, "electrons": "30 σ, 32 π, 8 δ", "spin": 0, "S²": 0.0, "highest_filled_level_eV": -3.88, "dipole_D": 6.58, "next_configuration_eV": 0.64, "starts_tried": 8}, {"distance_Å": 2.4, "screening": -1.72e-05, "electrons": "31 σ, 31 π, 8 δ", "spin": 2, "S²": 2.01, "highest_filled_level_eV": -3.54, "dipole_D": 6.46, "spin_in_other_methods": {"LDA": 0, "ωB97M-V": 0, "MP2": 0, "CCSD(T)": 0}, "next_configuration_eV": 0.22, "starts_tried": 17}, {"distance_Å": 2.6, "screening": -0.000189, "electrons": "31 σ, 31 π, 8 δ", "spin": 2, "S²": 2.01, "highest_filled_level_eV": -3.24, "dipole_D": 7.62, "next_configuration_eV": 0.6, "starts_tried": 18}]}, "convergence_with_the_basis": [{"distance_Å": 0.4, "r²SCAN_eV": {"double_zeta": 2763.8, "triple_zeta": 2732.7, "quadruple_zeta": 2726.2}, "triple_over_quadruple_in_%": 0.2}, {"distance_Å": 0.8, "r²SCAN_eV": {"double_zeta": 348.3, "triple_zeta": 342.6, "quadruple_zeta": 342.0}, "triple_over_quadruple_in_%": 0.2}, {"distance_Å": 1.4, "r²SCAN_eV": {"double_zeta": 35.64, "triple_zeta": 35.22, "quadruple_zeta": 35.14}, "triple_over_quadruple_in_%": 0.2}, {"distance_Å": 2.0, "r²SCAN_eV": {"double_zeta": 2.548, "triple_zeta": 2.347, "quadruple_zeta": 2.313}, "triple_over_quadruple_in_%": 1.5}], "against_VASP": {"about": "How close VASP's PAW files can come. These are other runs than those above: r²SCAN without spin and with Fermi smearing of 0.3 eV, for the pair and its atoms, so that both codes treat spin and occupations alike. The values are free energies. VASP had its PBE-made files, a cubic box of 11 Å and the stated cutoff. Its error is against PySCF with all electrons, and includes those of its frozen cores, its overlapping spheres, its cutoff and its box, and that of PySCF's basis. The box's reached 3.5% in tests with Cs, at 3 eV. VASP's error is given as a percentage only where the all-electron repulsion is over 3 eV. A null is a run that didn't converge or finish, as VASP's may not where its spheres overlap far.", "values": [{"distance_Å": 0.9, "all_electrons_eV": 230.4, "VASP_eV": {"P and Cs_sv at 400 eV": 231.0, "P_h and Cs_sv_GW at 900 eV": 195.8}, "error_in_%": {"P and Cs_sv at 400 eV": 0.3, "P_h and Cs_sv_GW at 900 eV": -15.0}}, {"distance_Å": 1.0, "all_electrons_eV": 159.9, "VASP_eV": {"P and Cs_sv at 400 eV": 167.9, "P_h and Cs_sv_GW at 900 eV": 152.4}, "error_in_%": {"P and Cs_sv at 400 eV": 5.0, "P_h and Cs_sv_GW at 900 eV": -4.7}}, {"distance_Å": 1.1, "all_electrons_eV": 110.8, "VASP_eV": {"P and Cs_sv at 400 eV": 118.4, "P_h and Cs_sv_GW at 900 eV": 110.8}, "error_in_%": {"P and Cs_sv at 400 eV": 6.9, "P_h and Cs_sv_GW at 900 eV": 0.0}}, {"distance_Å": 1.2, "all_electrons_eV": 76.16, "VASP_eV": {"P and Cs_sv at 400 eV": 81.41, "P_h and Cs_sv_GW at 900 eV": 77.25}, "error_in_%": {"P and Cs_sv at 400 eV": 6.9, "P_h and Cs_sv_GW at 900 eV": 1.4}}, {"distance_Å": 1.3, "all_electrons_eV": 51.49, "VASP_eV": {"P and Cs_sv at 400 eV": 54.86, "P_h and Cs_sv_GW at 900 eV": 52.53}, "error_in_%": {"P and Cs_sv at 400 eV": 6.5, "P_h and Cs_sv_GW at 900 eV": 2.0}}, {"distance_Å": 1.4, "all_electrons_eV": 34.18, "VASP_eV": {"P and Cs_sv at 400 eV": 36.37, "P_h and Cs_sv_GW at 900 eV": 35.07}, "error_in_%": {"P and Cs_sv at 400 eV": 6.4, "P_h and Cs_sv_GW at 900 eV": 2.6}}, {"distance_Å": 1.5, "all_electrons_eV": 22.26, "VASP_eV": {"P and Cs_sv at 400 eV": 23.73, "P_h and Cs_sv_GW at 900 eV": 22.95}, "error_in_%": {"P and Cs_sv at 400 eV": 6.6, "P_h and Cs_sv_GW at 900 eV": 3.1}}, {"distance_Å": 1.6, "all_electrons_eV": 14.19, "VASP_eV": {"P and Cs_sv at 400 eV": 15.22, "P_h and Cs_sv_GW at 900 eV": 14.66}, "error_in_%": {"P and Cs_sv at 400 eV": 7.2, "P_h and Cs_sv_GW at 900 eV": 3.3}}, {"distance_Å": 1.8, "all_electrons_eV": 5.196, "VASP_eV": {"P and Cs_sv at 400 eV": 5.758, "P_h and Cs_sv_GW at 900 eV": 5.357}, "error_in_%": {"P and Cs_sv at 400 eV": 10.8, "P_h and Cs_sv_GW at 900 eV": 3.1}}, {"distance_Å": 2.0, "all_electrons_eV": 1.276, "VASP_eV": {"P and Cs_sv at 400 eV": 1.636, "P_h and Cs_sv_GW at 900 eV": 1.358}}, {"distance_Å": 2.2, "all_electrons_eV": -0.434, "VASP_eV": {"P and Cs_sv at 400 eV": -0.179, "P_h and Cs_sv_GW at 900 eV": -0.346}}]}, "run_times": ["a free atom's levels in PySCF, in r²SCAN and then Hartree–Fock, to choose its frozen core, 2 runs (1 atoms): 3 to 6 s each on 16 vCPUs (AMD EPYC).", "all-electron runs of a free atom in PySCF: a search of its configurations in r²SCAN, and then LDA, PBE0, ωB97M-V, Hartree–Fock, MP2 and CCSD(T), 2 runs (1 atoms): 6 to 116 s each on 16 vCPUs (AMD EPYC).", "all-electron runs of the pair at each distance in PySCF: a search of its configurations in r²SCAN, and then LDA, PBE0, ωB97M-V, Hartree–Fock, MP2 and CCSD(T) (2 atoms): 2,994 s on 32 vCPUs (Intel Xeon).", "a search of the pair's configurations, in all-electron Hartree–Fock in PySCF (2 atoms): 738 s on 16 vCPUs (AMD EPYC).", "all-electron r²SCAN single points without spin in PySCF, of the pair and its atoms (2 atoms): 76 s on 16 vCPUs (AMD EPYC)."]}